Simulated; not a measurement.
{"formula": "CrIr2", "space_group": "Pnma", "property": "Mössbauer parameters", "of": {"nucleus": "193Ir"}, "method": {"name": "r²SCAN", "program": "dft", "known_error": "These runs use the DFT code's usual PAW data, as the ground state did."}, "notes": ["The hyperfine field rests on the calculated magnetic order, leaves out its orbital and dipolar parts, which can be as large, and isn't given as a value. It has hardly been tested at this nucleus, and may be several times off.", "Spin–orbit coupling is left out, which can move the gradients at and beside Ir. In our tests it moved some heavy elements' by next to nothing, and Bi's in Bi₂Se₃ by over half.", "The gradients are those of the magnetic state, whose order, uneven filling of the orbitals or slight distortion can give a site a gradient or an asymmetry that the structure's symmetry forbids.", "Where the asymmetry is near 1, the signs and Vzz's axis say little.", "The remaining notes are on the crystal's structure and ground state.", "r²SCAN puts the magnetic metals Cr, Fe and Co too low in energy beside many of their compounds, so one that has been made can seem unstable, most of all where that element is among its competing phases.", "r²SCAN can give a metal moments that are too large, or that the real one lacks, and can choose the wrong order."], "values": {"sites": {"Ir1": {"isomer_shift_mm_per_s": 0.72, "quadrupole_splitting_mm_per_s": -0.83, "Vzz_1e21_V_per_m2": -4.87, "asymmetry": 0.81, "Vzz_axis": "along b", "contact_hyperfine_field_T": null}, "Ir2": {"isomer_shift_mm_per_s": 0.74, "quadrupole_splitting_mm_per_s": -0.62, "Vzz_1e21_V_per_m2": -3.94, "asymmetry": 0.39, "Vzz_axis": "along b", "contact_hyperfine_field_T": null}}, "mean_isomer_shift_mm_per_s": 0.73}, "structure": {"cell": {"a": 4.707, "b": 4.269, "c": 8.119}, "sites": [["Cr", "4c", 0.1676, 0.25, 0.1642], ["Ir", "4c", 0.1606, 0.25, 0.8324], ["Ir", "4c", 0.1642, 0.25, 0.4978]], "relaxed_in": "r²SCAN", "starting_structure": "a calculated one from the Alexandria database"}, "ground_state": {"method": "r²SCAN", "program": "dft", "energy_above_hull_meV_per_atom": 71, "magnetic_order": "antiferromagnetic"}, "notes_on_the_results": {"notes": ["The parameters are for atoms at rest. Velocities are for the γ ray of 73 keV. The splitting has the sign of eQVzz, for the ground level's tabulated quadrupole moment Q of +751 mb (Stone, IAEA, INDC(NDS)-0833, 2021). A site's number counts its element's sites in the structure's order.", "At Ir1 the calculation gives a contact hyperfine field of size 3.5 T.", "At Ir2 the calculation gives a contact hyperfine field of size 2.3 T.", "By Löwdin's projections in the DFT code, Ir1's d orbitals hold 7.87 electrons, and dxy + dx²−y² − (dxz + dyz)/2 − dz² is −0.02, with z along the axis of Vzz; Ir2's d orbitals hold 7.88 electrons, and dxy + dx²−y² − (dxz + dyz)/2 − dz² is +0.08, with z along the axis of Vzz. These counts move charge from anions to cations, so they compare only between sites with like neighbours, and to about 0.03 electron. A positive imbalance makes Vzz more positive, but uneven p orbitals, which aren't counted, often outweigh it.", "The isomer shift is against Ir metal, from the density at the nucleus by a straight line that is fitted to the measured shifts of 7 sites. So few sites make the known error itself unsure, and five of them are complex ions, which we calculated in salts of our own choice."]}, "run_times": {"this_property": ["r²SCAN single point with electric field gradients (12 atoms, 1,100 k-points, spin-polarised): 3.6 min on 16 vCPUs (Intel Xeon).", "r²SCAN single point with electric field gradients on a coarser k-mesh as a check (12 atoms, 560 k-points, spin-polarised): 11 min on 4 vCPUs (Intel Xeon).", "r²SCAN single point (12 atoms, 560 k-points, spin-polarised): 1.7 min on 16 vCPUs (AMD EPYC).", "Together these used 2.2 vCPU-hours."]}}